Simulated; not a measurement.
{"formula": "K2CeUO6", "space_group": "Fm-3m", "property": "electric field gradients and quadrupole couplings", "method": {"name": "r²SCAN", "program": "dft", "known_error": "In our tests on 74 crystals, 83 quadrupole couplings of various elements lay typically 10% from the measured ones, and within 25% four times in five, though small ones can be far off."}, "notes": ["The gradients are for atoms at rest. Vzz is the tensor's principal value of largest size. A coupling is the size of eQVzz/h, for the isotope's tabulated quadrupole moment Q (Stone, IAEA, INDC(NDS)-0833, 2021).", "Spin–orbit coupling is left out, which can move the gradients at and beside Ce and U. In our tests it moved some heavy elements' by next to nothing, and Bi's in Bi₂Se₃ by over half.", "The remaining notes are on the crystal's structure and ground state.", "Where empty 5f levels set the gap, that in r²SCAN can be far narrower than a hybrid functional's, and we haven't tested it against measurement.", "With spin–orbit coupling a gap in r²SCAN is usually too narrow, so it needn't be nearer the real one than the gap without."], "structure": {"cell": {"a": 8.646}, "sites": [["K", "8c", 0.25, 0.25, 0.25], ["Ce", "4a", 0, 0, 0], ["U", "4b", 0.5, 0.5, 0.5], ["O", "24e", 0.2594, 0, 0]], "relaxed_in": "r²SCAN", "starting_structure": "a calculated one from the Alexandria database"}, "values": {"sites": {"K": {"Vzz_1e21_V_per_m2": 0.0}, "Ce": {"Vzz_1e21_V_per_m2": 0.0}, "U": {"Vzz_1e21_V_per_m2": 0.0}, "O": {"Vzz_1e21_V_per_m2": 1.59, "asymmetry": 0.0, "Vzz_axis": "along ⟨100⟩ (along its bonds to Ce and U)", "isotope": "17O", "quadrupole_coupling_size_MHz": 0.985, "highest_NQR_line_MHz": 0.296}}}, "ground_state": {"method": "r²SCAN", "program": "dft", "energy_above_hull_meV_per_atom": 32, "magnetic_order": "none"}, "notes_on_the_results": {"notes": ["Among the atoms of O, Vzz lies along 3 different directions.", "By Löwdin's projections, O's p orbital along the axis of Vzz holds 1.52 electrons, and the two across it 1.65 each on average. These counts move charge from anions to cations, so they compare only between sites with like neighbours, and to about 0.03 electron. In our tests an imbalance of under 0.2 electron followed the gradient poorly."]}, "run_times": {"this_property": ["r²SCAN single point with electric field gradients (10 atoms, 6×6×6 k-mesh): 18 s on 4 vCPUs (Intel Xeon).", "r²SCAN single point (10 atoms, 6×6×6 k-mesh): 20 s on 4 vCPUs (Intel Xeon).", "Together these used 2.5 vCPU-minutes."]}}